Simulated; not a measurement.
{"material": "amorphous SiO₂/largely crystalline HfO₂ with an oxide layer of 75% Ti and 25% Mg", "family": "dipole layers between amorphous silica and largely crystalline hafnia", "design": {"dopant": "Mg", "codopant": "Ti", "share": 75}, "added_cations_1e14_per_cm2": {"Mg": 1.81, "Ti": 5.44}, "method": "Learned potentials made this structure. NEP89 quenched the two films, and PET-MAD relaxed them, and then, with every mass set to 25 u, melted the middle of the stack at 5000 K, held it at 3200 K for 4.5 ps, cooled it to 1400 K in 9 ps and then to 100 K, and relaxed it. r²SCAN in our DFT code at 500 eV (PAW, Γ point, dipole correction) then relaxed it for up to 12 steps, towards 0.12 eV/Å. Atoms tagged 0 stayed where the potentials put them, and those tagged 2 moved as one body. The undoped stacks' and crystalline oxides' values were calculated beforehand in our DFT code, with the same PAW files. A threshold shift is the vacuum step of a blank, which is the same stack with a layer of HfO₂, less this stack's.", "check_against_measurements": {"summary": "This method missed its check against measured shifts twice. At first, against the stack with no layer, only three of La, Al, Y, Mg and Sc had the right sign, where four were asked. The blank was brought in after that, and Ti, Ta, Sr and three lanthanides were tried, the last with Y standing in for them in the melt. Differences between layers were then 0.32 V off (root mean square), where 0.25 was allowed and predicting no change gives 0.44. Against the blank, ten of the 11 shifts were too negative, and two of the three measured as positive weren't reproduced. The most negative shift was about twice the largest reported for it, and for the four new elements with negative measured shifts, differences were no better than predicting none. So the check supports a large change's direction, and not its size. Most measured doses are unknown, and two values are inferred from abstracts. The other elements, and the gap, thickness and energy, are unchecked.", "properties": {"threshold shift": {"bar": "missed, with differences between layers 0.32 V off, where 0.25 was allowed and predicting no change gives 0.44, and two of three measured positive shifts not reproduced", "least_change_taken_as_resolved": "0.75 V"}}}, "limits": "There is no silicon channel, gate metal or fixed charge, and the layer was put at the interface by hand. The potentials have no explicit long-range electrostatics. PET-MAD's energies favour large dipoles more than r²SCAN's do, so it probably exaggerates differences between layers. The slab's free faces can set its gap. The melt's height is fixed by an assumed volume for each oxide, which the added thickness mostly repeats.", "zero_of_the_shifts": "The blank only adds HfO₂ to HfO₂, which should shift nothing, yet its vacuum step lies 0.26 ± 0.05 V from that of the stack with no layer, for an unknown cause. So the zero of these shifts is unsure by about that much, and those from the blank were mostly more negative than the measured ones. This layer's mean shift is negative from the blank and positive from the stack with no layer, so the calculation doesn't show which way it moves a threshold.", "cells": 125, "threshold_shift_V": {"mean": -0.209, "standard_error": 0.064}, "added_thickness_angstrom": {"mean": 2.205, "standard_error": 0.024}, "slab_gap_r2SCAN_plus_HSE06_opening_eV": {"mean": 4.194, "standard_error": 0.039}, "energy_per_cation_from_crystalline_oxide_eV": {"mean": 0.119, "standard_error": 0.031}, "single_cells_shifts_V": [0.41, -0.02, -1.12, 0.47, 0.82, 0.09, -0.36, -0.01, 0.82, -0.44, -0.66, -0.41, -0.47, -1.07, -0.45, -0.86, -1.45, -0.76, 0.49, -1.58, -0.09, 0.22, 0.45, -0.08, 0.61, -0.21, -0.59, -0.26, -0.51, -0.47, -1.43, -0.68, -0.28, 0.41, -1.22, -1.29, 0.36, -0.06, -0.44, -0.88, 0.36, -0.8, -0.22, -0.08, 0.79, 0.27, 1.38, -0.37, -1.03, 0.57, -0.18, 0.11, 0.16, 0.1, -1.81, -0.57, -1.48, -0.27, -0.39, 0.07, -0.65, 0.14, -0.35, -0.19, -0.33, -0.41, -0.25, 0.08, 0.18, 0.55, 0.79, -0.0, -0.03, -0.15, -2.14, -1.48, -1.37, 0.41, -0.16, -0.35, -0.44, 0.07, -0.26, 0.04, 0.91, -0.43, -0.11, -2.08, -1.44, 0.54, 0.32, 0.86, 0.19, -0.4, 0.08, 0.31, -0.26, -0.8, -0.5, -0.31, -0.41, 0.27, -0.78, 0.42, 0.08, -0.02, 0.16, 0.14, -0.24, 1.23, 0.22, 0.83, -1.03, -0.65, -1.78, -0.74, -0.52, -0.24, -1.13, 2.22, -0.05, 0.29, 0.55, 0.85, -0.05], "report": "Means over 125 cells, each ± its standard error. Of its oxygens, 42% also bind Si and 54% Hf. Its depths have a standard deviation of 1.9 Å.\nTi: effective coordination number 4.3, with Ti–O bonds of 1.87 Å. Of its oxygens, 33% also bind Si and 58% Hf. Its depths have a standard deviation of 1.7 Å.\nAgainst the stack with no layer, Si–O–Si bridges change by −2.0 ± 0.2 a cell, and oxygens on just one Si by +4.1 ± 0.4. Against the blank, whose HfO₂ itself opens about two bridges, they change by +0.1 ± 0.2 and −0.0 ± 0.4.\nThickness added to the stack with no layer: +2.21 ± 0.02 Å. The melt was held 2.15 Å taller, by an assumed 29.6 Å³ for each added cation with its oxygen, so this thickness mostly repeats an input.\nGap of the whole slab: 4.19 ± 0.04 eV, against 5.09 in the blank. It is r²SCAN's mean of 2.93 eV, plus the 1.27 eV that HSE06 adds in 4 of the cells.\nIn r²SCAN the highest filled state lies 95% on O, with 33% in the two unmelted outer layers. In r²SCAN the lowest empty state lies 77% on Ti, 20% on O, with 0% in the two unmelted outer layers. A state's shares are as our DFT code divides it among the atoms, and another division would give other shares.\nEnergy to take in a cation from MgO (space group 225, relaxed in r²SCAN in VASP) and TiO₂ (space group 136, relaxed in r²SCAN in VASP): +0.12 ± 0.03 eV. It includes what the fast quench leaves in the glass.\nr²SCAN's root mean square force on the melted atoms was 0.16 eV/Å before it relaxed them. The largest force left in a cell has a median of 0.10 eV/Å, and is at most 2.94.", "run_times": ["melt and quench of 2 cells with the learned potential PET-MAD, 64 runs (166 atoms): 2,293 to 5,733 s each on 4 vCPUs (AMD EPYC, Intel Xeon).", "r²SCAN relaxation in our DFT code, 127 runs (166 atoms): 90 to 1,188 s each on 16 vCPUs (AMD EPYC, Intel Xeon).", "HSE06 single point in our DFT code, 4 runs (166 atoms): 429 to 590 s each on 16 vCPUs (AMD EPYC)."]}